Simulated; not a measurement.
{"formula": "Ag4Au3In", "space_group": "C2/m", "property": "plasma frequency and Fermi velocity", "method": {"name": "r²SCAN", "program": "The DFT code and BoltzTraP2 26.3.1", "known_error": "In our tests on 28 metals, its plasma frequencies missed the measured ones by 13% in the median and were mostly too high, most of all in the magnets Fe and FeSn, at 1.7 and 2.6 times the measured."}, "notes": ["BoltzTraP2 interpolated the bands from 9042 irreducible k-points. The sums over the Fermi surface are at 300 K, without spin–orbit coupling. The plasma frequency is Drude's, unscreened. All electrons are taken to have one mean free path λ, which isn't calculated. Correlations that make electrons heavier are left out."], "structure": {"cell": {"a": 19.161, "b": 3.024, "c": 4.957, "beta": 92.89}, "sites": [["Ag", "4i", 0.1273, 0, 0.3768], ["Ag", "4i", 0.3733, 0, 0.1221], ["Au", "2a", 0, 0, 0], ["Au", "4i", 0.2498, 0, 0.7503], ["In", "2d", 0, 0.5, 0.5]], "relaxed_in": "r²SCAN", "starting_structure": "a calculated one from the Alexandria database"}, "values": {"plasma_frequency_eV": 7.52, "rms_fermi_velocity_1e5_m_per_s": 12.0, "resistivity_times_mean_free_path_1e-16_ohm_m2": 10.8, "lowest_plasma_frequency_eV": 7.03, "highest_plasma_frequency_eV": 7.79, "resistivity_times_mean_free_path_along_best_axis_1e-16_ohm_m2": 9.74, "resistivity_times_mean_free_path_along_worst_axis_1e-16_ohm_m2": 12.6}, "ground_state": {"method": "r²SCAN", "program": "dft", "energy_above_hull_meV_per_atom": 54, "magnetic_order": "none"}, "notes_on_the_results": {"notes": ["The plasma frequency is 7.79 eV along b, 7.72 at 25° from c and 7.03 at 13° from [101], with a root mean square of 7.52. On their own k-mesh, these sums have 0.27 states per eV and atom at the Fermi level.", "The resistivity times λ is 9.74 × 10⁻¹⁶ Ω m² along b, 10.5 at 18° from c and 12.6 at 18° from the normal to the bc plane, with a harmonic mean of 10.8."]}, "run_times": {"this_property": ["r²SCAN single point with band energies, 22 runs (8 atoms, 320 k-points): from 11 s (bands at 146 k-points) to 38 s (bands at 905 k-points) on 16 vCPUs, summing to 8.8 min.", "BoltzTraP2, band interpolation and Boltzmann transport, 4 runs (8 atoms, 6 bands): from 14 s (146 irreducible k-points) to 72 s (3,128 irreducible k-points) on 4 vCPUs (AMD EPYC), summing to 1.9 min.", "BoltzTraP2, band interpolation and Boltzmann transport (8 atoms, 6 bands, 9,042 irreducible k-points): 4.4 min on 32 vCPUs (AMD EPYC).", "Together these used 4.8 vCPU-hours."]}}